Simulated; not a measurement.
{"material": "amorphous Zr₆₀Sr₄₀ oxide", "nominal_atomic_percent": {"O": 61.54, "Sr": 15.38, "Zr": 23.08}, "how_its_cells_were_made": "The learned potential PET-MAD-S 1.6 cooled 6 melts of about 100 atoms (starting temperature 3700 to 4200 K) at 82 to 93 K/ps, with its pressure corrected to DFT's, to 45% of their starting temperature, and then to 300 K in a few ps. VASP, in r²SCAN+rVV10 without spin, then relaxed each glass's atoms and volume at 0 K. Springs kept the hot anions from pairing. So fast a quench leaves more disorder than a real glass has, and the composition may really crystallise or unmix.", "cell": "Number 5 of 6. One cell's values scatter about the glass's.", "atoms_in_the_cell": {"O": 62, "Sr": 16, "Zr": 23}, "structure": {"method": "A learned potential's quench, last relaxed in r²SCAN+rVV10 by our DFT code.", "cubic_cell_side_angstrom": 11.457, "positions_angstrom": {"O": [[1.01, 2.31, 7.36], [8.24, 2.89, 1.55], [7.27, 0.12, 8.56], [9.69, 4.39, 3.78], [7.1, 5.87, 8.59], [1.27, 7.91, 8.15], [11.14, 2.3, 10.15], [8.06, 4.16, 6.08], [0.74, 7.52, 4.97], [3.44, 1.52, 9.35], [5.51, 8.32, 6.83], [0.05, 2.0, 4.09], [3.34, 0.86, 4.49], [10.62, 6.06, 0.71], [3.44, 9.18, 5.07], [5.47, 2.16, 5.53], [6.87, 3.27, 8.47], [10.72, 8.31, 10.54], [3.64, 6.31, 6.33], [10.35, 8.85, 7.56], [2.77, 2.57, 2.71], [3.39, 9.42, 2.29], [9.69, 8.94, 2.79], [6.41, 3.78, 3.5], [9.64, 2.7, 7.94], [1.97, 0.44, 1.54], [5.5, 1.27, 2.47], [5.81, 8.26, 3.5], [11.34, 3.37, 1.31], [9.84, 5.97, 7.39], [7.75, 0.2, 0.42], [7.63, 8.5, 0.82], [4.74, 9.45, 9.24], [7.63, 8.97, 8.92], [7.42, 10.48, 3.04], [3.24, 6.88, 3.73], [7.64, 10.12, 6.32], [2.0, 8.69, 10.5], [4.42, 4.33, 1.89], [10.5, 0.88, 1.6], [7.4, 5.97, 2.31], [1.38, 11.06, 8.42], [0.57, 5.41, 10.06], [4.19, 4.89, 8.94], [2.03, 2.96, 0.08], [4.37, 11.2, 7.4], [0.96, 10.5, 3.89], [2.41, 6.03, 0.67], [1.02, 8.36, 1.63], [9.98, 0.31, 6.8], [6.08, 3.1, 11.22], [10.19, 11.03, 9.38], [8.93, 4.47, 10.19], [3.41, 3.85, 5.11], [0.65, 10.9, 11.08], [6.25, 6.12, 5.28], [3.8, 10.84, 11.2], [8.72, 1.41, 3.84], [0.96, 5.32, 6.53], [8.63, 7.07, 4.42], [1.24, 4.96, 3.32], [6.16, 5.78, 11.41]], "Sr": [[4.1, 1.72, 0.4], [7.67, 1.64, 6.36], [10.9, 3.58, 5.88], [8.09, 1.88, 10.2], [3.3, 1.69, 6.69], [9.83, 10.08, 0.66], [7.84, 7.49, 6.75], [2.08, 3.7, 9.18], [10.73, 6.64, 3.09], [6.29, 9.99, 11.01], [3.65, 7.36, 8.5], [9.92, 10.75, 4.45], [5.03, 10.62, 3.88], [5.36, 4.43, 6.63], [8.4, 7.03, 10.54], [4.54, 6.98, 1.65]], "Zr": [[5.93, 4.59, 9.78], [0.3, 9.45, 9.23], [2.28, 5.5, 5.01], [7.78, 5.21, 4.26], [7.47, 0.89, 2.25], [8.57, 4.47, 8.04], [3.3, 11.06, 9.17], [7.78, 8.33, 2.8], [1.66, 0.93, 3.5], [2.03, 8.77, 3.78], [0.52, 1.41, 0.35], [10.71, 4.36, 11.06], [9.99, 2.67, 2.78], [8.89, 10.33, 7.98], [4.61, 2.71, 3.8], [2.22, 9.98, 0.72], [6.53, 4.28, 1.46], [0.01, 7.13, 6.88], [0.81, 7.11, 11.41], [4.76, 7.53, 5.12], [5.97, 10.06, 7.72], [11.11, 1.22, 8.23], [2.25, 4.25, 1.7]]}}, "density": {"method": "The volume that VASP's r²SCAN+rVV10 gave after the learned potential's quench.", "known_error": "It was 4% from the measured density (root mean square) in 45 oxide glasses and dense films.", "g_per_cm3": 4.96}, "thermal_conductivity": {"method": "Calculated by the harmonic theory of Allen and Feldman, in r²SCAN+rVV10 without spin, by our plane-wave PAW DFT code. That relaxed the cell's atoms again at its volume, to 0.003 eV/Å, and found its force constants by perturbation theory, at 500 eV and Γ. They were interpolated to 4×4×4 wavevectors, with the long-ranged forces of the Born charges. A mode's diffusivity sums its couplings to the others by the heat flux, and we gave that sum's delta function a Gaussian's standard deviation of 0.97 meV, which is four spacings of the lower half of the modes. The modes have Bose–Einstein statistics, and the structure is frozen at every temperature. Anharmonicity, the long free paths of sound waves, any electrons' heat and a film's interfaces are left out.", "known_error": "It usually reads low, and it failed its check on films. For about 55 bulk oxide glasses at room temperature, it gave a median 0.8 of the measured value, and 0.65 to 1.1 for eight in ten. About a quarter of those were measured as diffusivities, which we multiplied by our own heat capacities. For 19 oxide and nitride films the median was 0.8 too, but that range was 0.5 to 1.6, and it predicted the changes between one laboratory's films no better than assuming none. In–Zn and In–Ga–Zn oxides read 0.45 to 0.75, and no oxide of Hf or Zr could be checked. Other temperatures are nearly unchecked, and the cold values can be much lower still, as Si₃N₄'s was at 100 K.", "at_300_k_w_per_m_k": 0.764, "along_x_y_and_z_at_300_k_w_per_m_k": [0.75, 0.827, 0.715], "by_temperature_w_per_m_k": {"100 K": 0.418, "150 K": 0.56, "200 K": 0.656, "250 K": 0.72, "300 K": 0.764, "400 K": 0.816, "500 K": 0.845, "600 K": 0.861}}, "dielectric_response": {"method": "Perturbation theory in r²SCAN+rVV10 by our DFT code, on a shifted 2×2×2 mesh, with the ions' part from the harmonic modes at Γ. One soft mode can dominate that part in a cell.", "known_error": "These weren't themselves checked against measurements. In 356 oxide cells both constants were a median 2% above those of a method in VASP, whose static constant erred by about 25% against measured oxides. That one was 1.6 to 1.8 times too high for five of nine films with much La or Zr, and only 0.4 to 0.6 of the four highest measured constants, those of Nb₂O₅, SrTa₂O₆, LaLuO₃ and a bismuth borate.", "electronic_dielectric_constant": 3.88, "static_dielectric_constant": 17.4, "mean_born_charges_e": {"O": -2.43, "Sr": 2.53, "Zr": 4.78}}, "run_times": ["r²SCAN+rVV10 relaxation, perturbation theory with a field and Allen–Feldman sums in our DFT code (101 atoms): 665 s on 16 vCPUs (AMD EPYC)."]}